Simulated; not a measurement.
{"formula": "Fe5Co2", "space_group": "I4/mmm", "property": "magnetic moments under pressure", "method": {"name": "r²SCAN, from cells of slightly less and more volume with the shape and atoms relaxed, at 0 K", "program": "dft", "known_error": "In our tests of r²SCAN on three strongly magnetic metals, the net moment's fall with pressure was within 12% of the measured one in two of them, but three times too small in YFe₂, and in 29 crystals whose d ln m/d ln V was 1 or more, another meta-GGA found no magnetic order in half, and typically differed by a factor of two in the rest."}, "notes": ["The remaining notes are on the crystal's structure and ground state.", "r²SCAN can give a metal moments that are too large, or that the real one lacks, and can choose the wrong order."], "values": {"log_moment_slope_with_log_volume": 0.45, "hydrostatic_bulk_modulus_GPa": 194}, "structure": {"cell": {"a": 2.835, "c": 20.005}, "sites": [["Fe", "2a", 0, 0, 0], ["Fe", "4e", 0, 0, 0.1411], ["Fe", "4e", 0, 0, 0.2855], ["Co", "4e", 0, 0, 0.4296]], "relaxed_in": "r²SCAN", "starting_structure": "a calculated one from the Alexandria database"}, "ground_state": {"method": "r²SCAN", "program": "dft", "energy_above_hull_meV_per_atom": 0, "magnetic_order": "ferromagnetic"}, "notes_on_the_results": {"notes": ["With 2% less and more volume (steps of 0.02 in ln V), and the shape and atoms relaxed, in the same magnetic order, the pressure changes by +4.07 and −3.69 GPa, which is a bulk modulus of 194 GPa. Each 1% of volume changes a by 0.32% and c by 0.37%.", "The integral of the spin density's size, which is 2.77 μB per atom, changes by −0.90% when squeezed and by +0.90% when stretched, so d ln m/d ln V is 0.45. The net moment changes by −0.109 and +0.112 μB per formula unit."]}, "run_times": {"this_property": ["r²SCAN relaxation in a fixed cell, 7 runs (7 atoms, 1,152 k-points, spin-polarised): from 12 s (1 step) to 39 s (3 steps) on 16 vCPUs (AMD EPYC), summing to 2.2 min."]}}